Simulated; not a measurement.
{"material": "Ag(111) on Al-ended V₂AlC(0001) (211 MAX structure)", "family": "metal films on conducting carbides and nitrides", "design": {"metal": "Ag(111)", "substrate": "V2AlC(0001):Al"}, "interface": "Ag(111) on Al-ended V₂AlC(0001) (211 MAX structure)", "metal_structure": "fcc", "model": "A clean film on a clean face, at 0 K. It is strained to a common cell with at least six of its atoms to a layer, and never to a smaller one or a multiple of that, even where the two lattices match, so it usually meets the face at many different sites. The work of adhesion is the work to part them, or twice the metal's surface energy if that is less. The contact angle follows from it by the Young–Dupré equation.", "method": "r²SCAN+rVV10 with PAW at 450 eV, in the DFT code. The learned potential PET-MAD searched for the face's reconstruction and the film's placing, and DFT relaxed the lowest that it found, with the ceramic's lower half held and the film's outer layers rigid. There is no dipole correction. Each material's crystal and surface energy, and an insulator's band edges, were calculated once beforehand, and aren't among this design's timed runs.", "check_against_measurements": {"summary": "The work of adhesion was compared with published wetting, mostly read at second hand (Samsonov 1980, Xiao 1996, Nicholas 1998, Frage 2002, and others). Nearly all is of liquid drops, whose works were divided by 0.78, the median ratio of the liquids' measured tensions to the calculated surface energies. Only six pairs on these crystals were scored, too few for a verdict. Changes between Ag, Cu, Co and Ni on TiN were 0.89 J/m² off, against 1.68 for predicting none. The one change of substrate was 2.7 J/m² off, against a single doubtful angle for Co on ZrN, so the least change is supported only for a change of metal. On TiN and TiC, Ag, Cu, Co and Sn came out 0.5 to 1.2 J/m² too high. Pairs that reacted in the laboratory or were disputed were left out, though some are allowed here, such as Co on TiC. The angle was not scored, and the height is unchecked. Those six are all on the rock salt structure. Two that were found later, Cu on Mo₂C and Ag on Ti₂SnC, were missed by 0.1 and 0.2 J/m². The second was calculated to wet fully, so its value is just twice silver's surface energy. The other structures are unchecked, as are films of Sb, Bi and compounds.", "properties": {"work of adhesion": {"bar": "missed, with an error in a change of 1.30 J/m² where at most 0.45 was allowed, on 4 independent changes where 8 were needed", "least_change_taken_as_resolved": "1.5 J/m²"}}}, "warnings": ["This face's ending names its highest atoms, or an ionic crystal's highest cation, which needn't make up its whole outer plane."], "work_of_adhesion_J_per_m2": 2.48, "work_to_part_J_per_m2": 2.48, "work_to_part_before_sides_relax_J_per_m2": 2.53, "work_to_part_by_PET_MAD_J_per_m2": 1.92, "given_back_as_sides_relax_J_per_m2": {"film": 0.04, "ceramic": 0.02}, "contact_angle_degrees": 3, "metal_surface_energy_J_per_m2": 1.24, "ceramic_surface_energy_mean_of_both_faces_J_per_m2": 2.72, "first_layer_above_highest_ceramic_atom_angstrom": 2.29, "first_layer_to_nearest_ceramic_atom": {"Ag–Al": {"least_angstrom": 2.55, "mean_angstrom": 2.62, "film_atoms": 7, "film_atoms_near_the_least": 7, "near_means_within_angstrom": 0.35}, "Ag–V": {"least_angstrom": 4.35, "mean_angstrom": 4.55, "film_atoms": 7, "film_atoms_near_the_least": 7, "near_means_within_angstrom": 0.35}, "Ag–C": {"least_angstrom": 5.57, "mean_angstrom": 5.68, "film_atoms": 7, "film_atoms_near_the_least": 7, "near_means_within_angstrom": 0.35}}, "in_the_top_angstrom_of_a_cell_of_the_bare_face": "1 Al", "area_angstrom2": 50.3, "film_principal_strains": [-0.0006, -0.0006], "angle_as_laid_between_film_shortest_in_plane_bond_and_face_shortest_repeat_degrees": 21.8, "k_mesh": [4, 4, 1], "crystals": ["V₂AlC is indexed in P63/mmc, with a = 2.880 Å, c = 13.098 Å, as DFT relaxed it. It started from the Materials Project's entry mp-1025497, which PET-MAD relaxed first."], "structure_relaxed_by_PET_MAD": {"cell_angstrom": [[-7.2, 2.494, 0.0], [-5.76, -4.988, 0.0], [0.0, 0.0, 31.435]], "elements": ["Al", "Al", "Al", "Al", "Al", "Al", "Al", "V", "V", "V", "V", "V", "V", "V", "C", "C", "C", "C", "C", "C", "C", "V", "V", "V", "V", "V", "V", "V", "Al", "Al", "Al", "Al", "Al", "Al", "Al", "V", "V", "V", "V", "V", "V", "V", "C", "C", "C", "C", "C", "C", "C", "V", "V", "V", "V", "V", "V", "V", "Ag", "Ag", "Ag", "Ag", "Ag", "Ag", "Ag", "Ag", "Ag", "Ag", "Ag", "Ag", "Ag", "Ag", "Ag", "Ag", "Ag", "Ag", "Ag", "Ag", "Ag", "Ag", "Ag", "Ag", "Ag", "Ag", "Ag", "Ag"], "positions_angstrom": [[-4.328, 0.878, 16.432], [-8.606, -1.61, 16.398], [-7.267, -4.172, 16.396], [-5.719, -1.725, 16.409], [-11.544, -1.676, 16.432], [-2.887, -1.659, 16.463], [-7.175, 0.81, 16.438], [-8.648, -3.318, 14.282], [-7.185, -0.832, 14.285], [-5.764, -3.337, 14.284], [-4.315, -0.827, 14.293], [-10.085, -0.828, 14.292], [-1.44, -0.842, 14.292], [-5.762, 1.663, 14.283], [-10.084, -2.491, 13.155], [-8.64, -0.004, 13.162], [-7.201, -2.495, 13.157], [-5.757, -0.0, 13.155], [-4.324, -2.494, 13.163], [-2.88, 0.0, 13.162], [-0.004, -0.005, 13.155], [-4.321, 0.828, 12.027], [-8.642, -1.662, 12.029], [-7.203, -4.162, 12.029], [-5.758, -1.667, 12.029], [-11.521, -1.664, 12.027], [-2.882, -1.666, 12.03], [-7.202, 0.828, 12.026], [-8.64, -3.325, 9.853], [-7.2, -0.831, 9.853], [-5.76, -3.325, 9.853], [-4.32, -0.831, 9.853], [-10.08, -0.831, 9.853], [-1.44, -0.831, 9.853], [-5.76, 1.663, 9.853], [-4.322, 0.833, 7.694], [-8.642, -1.661, 7.694], [-7.202, -4.155, 7.694], [-5.762, -1.661, 7.694], [-11.522, -1.661, 7.694], [-2.882, -1.661, 7.694], [-7.202, 0.833, 7.694], [-10.082, -2.492, 6.545], [-8.642, 0.002, 6.545], [-7.202, -2.492, 6.545], [-5.762, 0.002, 6.545], [-4.322, -2.492, 6.545], [-2.882, 0.002, 6.545], [-5.762, -4.986, 6.545], [-8.642, -3.323, 5.5], [-7.202, -0.829, 5.5], [-5.762, -3.323, 5.5], [-4.322, -0.829, 5.5], [-10.082, -0.829, 5.5], [-1.442, -0.829, 5.5], [-5.762, 1.665, 5.5], [-13.777, -1.445, 18.869], [-8.927, -2.268, 18.87], [-11.175, -0.381, 18.742], [-6.308, -1.08, 18.839], [-14.28, -4.335, 18.752], [-9.286, -5.071, 18.761], [-11.573, -3.271, 18.676], [-13.219, -3.045, 21.178], [-8.286, -3.754, 21.221], [-10.586, -1.954, 21.178], [-12.812, -0.152, 21.215], [-7.9, -0.887, 21.214], [-15.904, -4.096, 21.176], [-10.958, -4.786, 21.171], [-12.617, -4.569, 23.582], [-14.88, -2.787, 23.582], [-9.943, -3.5, 23.582], [-12.206, -1.718, 23.582], [-7.269, -2.431, 23.582], [-9.532, -0.65, 23.582], [-4.595, -1.362, 23.582], [-13.852, -1.481, 25.935], [-8.915, -2.194, 25.935], [-11.178, -0.412, 25.935], [-6.24, -1.125, 25.935], [-14.263, -4.331, 25.935], [-9.326, -5.044, 25.935], [-11.589, -3.262, 25.935]]}, "structure_relaxed_by_DFT": {"cell_angstrom": [[-7.2, 2.494, 0.0], [-5.76, -4.988, 0.0], [0.0, 0.0, 31.435]], "elements": ["Al", "Al", "Al", "Al", "Al", "Al", "Al", "V", "V", "V", "V", "V", "V", "V", "C", "C", "C", "C", "C", "C", "C", "V", "V", "V", "V", "V", "V", "V", "Al", "Al", "Al", "Al", "Al", "Al", "Al", "V", "V", "V", "V", "V", "V", "V", "C", "C", "C", "C", "C", "C", "C", "V", "V", "V", "V", "V", "V", "V", "Ag", "Ag", "Ag", "Ag", "Ag", "Ag", "Ag", "Ag", "Ag", "Ag", "Ag", "Ag", "Ag", "Ag", "Ag", "Ag", "Ag", "Ag", "Ag", "Ag", "Ag", "Ag", "Ag", "Ag", "Ag", "Ag", "Ag", "Ag"], "positions_angstrom": [[-4.33, 0.886, 16.394], [-8.602, -1.596, 16.351], [-7.273, -4.182, 16.346], [-5.707, -1.728, 16.363], [-11.551, -1.678, 16.397], [-2.888, -1.659, 16.422], [-7.167, 0.806, 16.4], [-8.645, -3.315, 14.252], [-7.185, -0.834, 14.252], [-5.767, -3.336, 14.252], [-4.313, -0.825, 14.263], [-10.087, -0.828, 14.262], [-1.439, -0.844, 14.259], [-5.762, 1.664, 14.255], [-10.084, -2.49, 13.132], [-8.639, -0.006, 13.136], [-7.2, -2.495, 13.129], [-5.754, 0.001, 13.132], [-4.324, -2.492, 13.138], [-2.877, 0.001, 13.137], [-0.004, -0.005, 13.13], [-4.32, 0.832, 12.004], [-8.642, -1.662, 12.004], [-7.202, -4.159, 12.004], [-5.758, -1.662, 12.004], [-11.523, -1.662, 12.004], [-2.881, -1.664, 12.005], [-7.201, 0.829, 12.004], [-8.64, -3.325, 9.853], [-7.2, -0.831, 9.853], [-5.76, -3.325, 9.853], [-4.32, -0.831, 9.853], [-10.08, -0.831, 9.853], [-1.44, -0.831, 9.853], [-5.76, 1.663, 9.853], [-4.322, 0.833, 7.694], [-8.642, -1.661, 7.694], [-7.202, -4.155, 7.694], [-5.762, -1.661, 7.694], [-11.522, -1.661, 7.694], [-2.882, -1.661, 7.694], [-7.202, 0.833, 7.694], [-10.082, -2.492, 6.545], [-8.642, 0.002, 6.545], [-7.202, -2.492, 6.545], [-5.762, 0.002, 6.545], [-4.322, -2.492, 6.545], [-2.882, 0.002, 6.545], [-5.762, -4.986, 6.545], [-8.642, -3.323, 5.5], [-7.202, -0.829, 5.5], [-5.762, -3.323, 5.5], [-4.322, -0.829, 5.5], [-10.082, -0.829, 5.5], [-1.442, -0.829, 5.5], [-5.762, 1.665, 5.5], [-13.752, -1.423, 18.777], [-8.943, -2.298, 18.782], [-11.164, -0.378, 18.687], [-6.356, -1.056, 18.745], [-14.296, -4.304, 18.686], [-9.307, -5.086, 18.697], [-11.58, -3.272, 18.601], [-13.22, -3.046, 21.069], [-8.285, -3.76, 21.112], [-10.58, -1.962, 21.076], [-12.813, -0.158, 21.107], [-7.901, -0.895, 21.106], [-15.904, -4.102, 21.087], [-10.963, -4.799, 21.063], [-12.614, -4.567, 23.432], [-14.876, -2.786, 23.432], [-9.939, -3.498, 23.432], [-12.202, -1.717, 23.432], [-7.265, -2.43, 23.432], [-9.528, -0.648, 23.432], [-4.591, -1.361, 23.432], [-13.848, -1.48, 25.785], [-8.911, -2.192, 25.785], [-11.174, -0.41, 25.785], [-6.236, -1.123, 25.785], [-14.259, -4.33, 25.785], [-9.322, -5.042, 25.785], [-11.585, -3.261, 25.785]]}, "run_times": ["search of a film's placings with PET-MAD (84 atoms): 25 s on 16 vCPUs (AMD EPYC).", "r²SCAN+rVV10 relaxation of a slab, 5 runs (28 to 84 atoms): 46 to 173 s each on 16 vCPUs (AMD EPYC, Intel Xeon)."]}